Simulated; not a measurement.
{"formula": "MgHf(SO4)3", "space_group": "R3c", "property": "band gap", "method": {"name": "HSE06, without phonons or spin–orbit coupling, but for the values that name the coupling", "program": "dft"}, "notes": ["The change that spin–orbit coupling makes to the gap is from HSE06 made self-consistent with it.", "Coordinates of k are in the reciprocal axes of the conventional cell."], "values": {"band_gap_eV": 6.73, "gap_type": "direct", "valence_top_at": "Γ", "conduction_bottom_at": "Γ", "least_direct_gap_eV": 6.73, "band_gap_with_spin_orbit_eV": 6.67, "least_direct_gap_with_spin_orbit_eV": 6.67}, "structure": {"cell": {"a": 8.717, "c": 22.46}, "sites": [["Mg", "6a", 0, 0, -0.0011], ["Hf", "6a", 0, 0, 0.2108], ["S", "18b", 0.0083, 0.2911, 0.1027], ["O", "18b", 0.0287, 0.206, 0.7625], ["O", "18b", 0.031, 0.2067, 0.0508], ["O", "18b", 0.1567, 0.4627, 0.8233], ["O", "18b", 0.1581, 0.4649, 0.1128]], "relaxed_in": "r²SCAN", "starting_structure": "a calculated one from the Materials Project"}, "ground_state": {"method": "r²SCAN", "program": "dft", "energy_above_hull_meV_per_atom": 0, "band_gap_eV": 5.48, "band_gap_with_spin_orbit_eV": 5.4, "magnetic_order": "none"}, "notes_on_the_results": {"notes": ["The conduction bands are as low at the zone-boundary point k = (0, 0.5, 1), to within 0.01 eV."], "on_the_method": {"known_error": "In our tests on 19 crystals other than halides to which it gave over 6 eV, HSE06 missed the measured gap, mostly an edge of absorption, by 0.65 eV on average, and was usually too narrow."}}, "run_times": {"this_property": ["HSE06 single point with band energies (34 atoms, 16 k-points, bands at 2 k-points): 54 s on 16 vCPUs (AMD EPYC).", "HSE06 single point (34 atoms, 2×2×2 k-mesh): 17 s on 16 vCPUs (AMD EPYC).", "HSE06+SOC single point (34 atoms, 2×2×2 k-mesh): 1.9 min on 16 vCPUs (AMD EPYC).", "Together these used 49 vCPU-minutes."]}}